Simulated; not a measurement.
{"formula": "Mg2ZnSe2S", "space_group": "Cmc2_1", "property": "relaxed structure and formation energy", "method": {"name": "r²SCAN", "program": "dft", "known_error": "On compounds other than oxides and halides in our tests, it missed measured formation enthalpies by 0.06 eV per atom and volumes by 1.6% on average. Its competing phases and elements may have used any of our builds. Put on one zero, their energies agreed within 0.13 meV per atom in nine of ten, but about one magnetic run in fifty ended in another state."}, "notes": ["A learned potential took the relaxation's first steps, and DFT finished it. No distortion of lower symmetry was looked for, except any that an order of spins or orbitals brings, so the crystal may be unstable against one.", "The hull is built from a list of measured and predicted phases of these elements, in the same method. Most of those were relaxed by a learned potential and then loosely by DFT, which in a few left the potential's cell as it was.", "Our list of phases has no other structure of this formula, so none was compared.", "The gap in r²SCAN is typically 20 to 30% too narrow, by our tests."], "structure": {"cell": {"a": 12.335, "b": 7.063, "c": 6.575}, "sites": [["Mg", "8b", 0.1598, 0.1744, 0], ["Zn", "4a", 0, 0.3483, 0.4813], ["Se", "8b", 0.1596, 0.1752, 0.6086], ["S", "4a", 0, 0.3472, 0.1233]], "relaxed_in": "r²SCAN", "before_relaxation": {"source": "a calculated one from the Alexandria database", "space_group": "Cmc2_1", "cell": {"a": 12.446, "b": 7.13, "c": 6.62}, "sites": [["Mg", "8b", 0.1596, 0.1746, 0], ["Zn", "4a", 0, 0.348, 0.4809], ["Se", "8b", 0.16, 0.1747, 0.6078], ["S", "4a", 0, 0.3467, 0.1217]]}}, "values": {"formation_energy_eV_per_atom": -1.304, "energy_above_hull_meV_per_atom": 30, "cohesive_energy_eV_per_atom": 3.45, "band_gap_eV": 3.13, "gap_is_direct": true, "least_direct_gap_eV": 3.13, "density_g_per_cm3": 3.53, "volume_Å3_per_atom": 23.87, "magnetic_order": "none", "dimensions_of_bonding": 3, "is_polar": true, "nearest_neighbours_Å": {"Zn–S": 2.34, "Mg–S": 2.46, "Zn–Se": 2.46}, "neighbours": {"Mg": "1 S at 2.46 Å and 3 Se at 2.57 Å [MgSSe₃ tetrahedron, angles 106 to 114°]", "Zn": "2 S at 2.34 and 2.35 Å and 2 Se at 2.46 Å [ZnS₂Se₂ tetrahedron, angles 106 to 114°]", "Se": "1 Zn at 2.46 Å and 3 Mg at 2.57 Å", "S": "2 Zn at 2.34 and 2.35 Å and 2 Mg at 2.46 Å"}, "shortest_distances_of_other_pairs_Å": {"Mg–Zn": 3.91, "Zn–Zn": 3.92, "Mg–Mg": 3.94}, "lowest_mixture_of_other_formulas": [{"formula": "MgS", "space_group": "Fm-3m", "share_of_atoms": 0.333, "formation_energy_eV_per_atom": -1.677, "structure_is_from": "the Materials Project"}, {"formula": "MgSe", "space_group": "P6_3mc", "share_of_atoms": 0.333, "formation_energy_eV_per_atom": -1.473, "structure_is_from": "the Materials Project"}, {"formula": "ZnSe", "space_group": "F-43m", "share_of_atoms": 0.333, "formation_energy_eV_per_atom": -0.851, "structure_is_from": "the Materials Project"}], "energy_above_that_mixture_meV_per_atom": 30}, "notes_on_the_results": {"notes": ["Through its 3 Se and 1 S, Mg shares corners with 7 Mg (Mg–S/Se–Mg 106 to 109°) and 5 Zn. Through its 2 Se and 2 S, Zn shares corners with 10 Mg and 2 Zn (Zn–S–Zn 113°).", "The formation energy is relative to hcp Mg, hcp Zn, trigonal Se and orthorhombic S₈.", "The MgSe in the mixture lies 11 meV per atom below a measured form, which is in space group Fm-3m (COD 9008673).", "No moments survive from a start with parallel spins.", "The band gap is direct, at Γ."]}, "run_times": {"relaxation_and_ground_state": ["The learned potential PET-MAD, first guess at the structure, which DFT may not use (12 atoms): 10 s on 4 vCPUs (Intel Xeon).", "r²SCAN single point, 2 runs (12 atoms): 21 s (36 k-points, spin-polarised) and 23 s (128 k-points) on 4 vCPUs (AMD EPYC).", "r²SCAN relaxation (12 atoms, 36 k-points, 4 steps): 18 s on 4 vCPUs (AMD EPYC).", "r²SCAN single point with band energies (12 atoms, 36 k-points, bands at 63 k-points): 11 s on 16 vCPUs (AMD EPYC).", "r²SCAN single point with band energies (12 atoms, 36 k-points, bands at 4 k-points): 15 s on 4 vCPUs (AMD EPYC).", "Together these used 8.7 vCPU-minutes."]}}